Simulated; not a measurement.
{"formula": "Pr2SbO5F", "space_group": "P2_1/c", "property": "effective masses", "method": {"name": "r²SCAN without spin–orbit coupling or phonons, as the bare bands' conductivity masses, averaged over each edge's carriers at 300 K", "program": "Our DFT code and BoltzTraP2 26.3.1"}, "notes": ["A carrier's mass is the harmonic mean over directions.", "The distance to the next band is the least at one k-point, among the states within 0.1 eV of the edge.", "Real 4f levels, which are left out, can lie within the gap, and then take the place of a band edge.", "Coordinates of k are in the reciprocal axes of the conventional cell.", "The remaining notes are on the crystal's structure and ground state.", "Pr is calculated as trivalent, with its 4f electrons held in the core, so their moment and levels are left out. Its PAW file is pslibrary's, regenerated with an added f projector that was set by agreement with VASP.", "Pr's filled 4f level can really lie above the anions' bands, and narrow the gap greatly.", "The gap in r²SCAN is usually too narrow, unless a real 4f level lies inside it.", "The ground state's values with spin–orbit coupling are our DFT code's without it, plus the changes that VASP finds in r²SCAN, since our DFT code can't add it with our PAW files that hold 4f electrons in the core."], "caution": "Some of these results are doubtful; see the notes after them.", "values": {"electron_mass_mₑ": 0.76, "electron_masses_by_direction_mₑ": {"at 2° from the normal to the bc plane": 0.59, "along b": 0.83, "at 2° from c": 0.97}, "electron_density_of_states_mass_mₑ": 0.72, "effective_density_of_conduction_states_at_300_K_per_cm3": 1.5e+19, "conduction_bottom_at": "Γ", "distance_to_the_next_conduction_band_eV": 0.25, "hole_mass_mₑ": 6.3, "hole_masses_by_direction_mₑ": {"along b": 3.4, "at 12° from c": 6.8, "at 12° from the normal to the bc plane": 28}, "hole_density_of_states_mass_mₑ": 9.2, "effective_density_of_valence_states_at_300_K_per_cm3": 7e+20, "valence_top_at": "zone-boundary point k = (0, 0.5, 0)", "distance_to_the_next_valence_band_eV": 0.0}, "structure": {"cell": {"a": 7.041, "b": 6.637, "c": 11.98, "beta": 122.08}, "sites": [["Pr", "4e", 0.0302, 0.2194, 0.4116], ["Pr", "4e", 0.4106, 0.0909, 0.2856], ["Sb", "4e", 0.2891, 0.6465, 0.4278], ["O", "4e", 0.0126, 0.0688, 0.2129], ["O", "4e", 0.2295, 0.5479, 0.5622], ["O", "4e", 0.2719, 0.5809, 0.9793], ["O", "4e", 0.35, 0.7341, 0.292], ["O", "4e", 0.3772, 0.1504, 0.9264], ["F", "4e", 0.2206, 0.1163, 0.6441]], "relaxed_in": "r²SCAN", "starting_structure": "a calculated one from the Materials Project"}, "ground_state": {"method": "r²SCAN", "program": "our DFT code", "energy_above_hull_meV_per_atom": 0, "magnetic_order_without_4f_moments": "none"}, "notes_on_the_results": {"notes": ["Two bands meet at the valence top, to within 5 meV.", "The remaining notes are on the crystal's structure and ground state.", "The crystal's relaxation began in space group P2_1 with 36 atoms in the primitive cell, and ended within 0.03 Å of the higher symmetry of space group P2_1/c."], "on_the_method": {"known_error": "We have no test on bands as narrow as its holes', whose masses depend strongly on the functional, and whose real carriers often hop as small polarons."}}, "run_times": {"this_property": ["Our DFT code, r²SCAN single point with band energies, 5 runs (36 atoms, 24 k-points): from 27 s (bands at 39 k-points) to 2.9 min (bands at 320 k-points) on 16 vCPUs (AMD EPYC), summing to 9.6 min.", "BoltzTraP2, band interpolation and Boltzmann transport (36 atoms, 10 bands, 485 irreducible k-points): 4 s on 4 vCPUs (Intel Xeon).", "Together these used 2.6 vCPU-hours."]}}